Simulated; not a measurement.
{"formula": "Li2CeYTe4", "space_group": "P2/m", "property": "orbital make-up of the electronic states", "method": {"name": "r²SCAN+rVV10, with Löwdin's projections of the states", "program": "our DFT code", "known_error": "In our tests on 61 crystals, our DFT code and VASP agreed within 0.05 eV on a centre and 1 point on a share nine times in ten, but another choice of orbitals often changes a share by 10 to 60% of itself, and typically moves a centre by 0.1 eV, or by 0.3 for an early metal's d and 0.7 for a metal's p."}, "notes": ["Our DFT code projects the states on free atoms' orbitals, made orthogonal by Löwdin's method, and our own script averages over energy, so counts and shares are approximate.", "A shell's centre is the mean energy of the middle 80% of its filled states, over all its element's atoms, and its marks are the means around their 10% and 90% points. Its count includes its share of the bonds, so a formally empty shell has one too.", "Energies are from the valence-band top, and states are counted down to −12 eV, or −17 for Ce 5d, Y 4d, Te 5s and Te 5p. A shell may have gaps between its marks, so its centre is a mean and needn't be a level. Weight in a distant band can pull a mark far out, and the centre too.", "The shares of the highest filled and the lowest empty state are means over any states that are degenerate with them. Those within 0.3 eV can differ, since a flatter band nearby can outweigh that state.", "The rest of the states lies in shells that aren't named, such as most elements' outer s, or in no orbital, as between the atoms. Most metals' empty p shells aren't projected on, so their neighbours' counts and shares take in part of that weight.", "The d shells of Ce and Y are wide enough to take in part of the neighbours' states, so their weight in the filled states can be too high.", "These states are calculated without spin–orbit coupling, which would split Ce 4f and Te 5p.", "The remaining notes are on the crystal's structure and ground state.", "r²SCAN leaves the 4f electron of trivalent Ce at the Fermi level, which can make an insulator a metal. A partly filled 4f shell has several states in r²SCAN, and a calculation can end in one that is up to 0.1 eV per atom above the lowest.", "Beside the open 4f shell of trivalent Ce, Eu or Yb, the gap in r²SCAN+rVV10 usually opens at the 4f levels, and was 4 to 8 times too narrow in our tests on five oxides.", "r²SCAN+rVV10 can choose the wrong magnetic order, or give one to a crystal that really has none."], "caution": "The crystal's structure or ground state is in some doubt; see the notes after the results.", "values": {"filled_shells": {"Ce 5d": {"electrons_per_atom": 1.9, "centre_eV": null, "lower_mark_eV": null, "upper_mark_eV": -1.6}, "Ce 4f": {"electrons_per_atom": 1.2, "centre_eV": -0.17, "lower_mark_eV": -1.6, "upper_mark_eV": 0.0}, "Y 4d": {"electrons_per_atom": 1.8, "centre_eV": null, "lower_mark_eV": null, "upper_mark_eV": -1.7}, "Te 5s": {"electrons_per_atom": 1.7, "centre_eV": -10.82, "lower_mark_eV": -11.2, "upper_mark_eV": -10.0}, "Te 5p": {"electrons_per_atom": 4.8, "centre_eV": -2.42, "lower_mark_eV": -3.7, "upper_mark_eV": -1.3}}, "shares_within_0.3_eV_of_the_valence_band_top_percent": {"Ce 4f": 99}, "shares_within_0.3_eV_of_the_conduction_band_bottom_percent": {"Ce 4f": 58, "Y 4d": 17, "Ce 5d": 17, "Te 5p": 4, "the rest": 4}, "shares_of_the_highest_filled_state_percent": {"Ce 4f": 99}, "shares_of_the_lowest_empty_state_percent": {"Y 4d": 45, "Ce 5d": 40, "Te 5p": 7, "the rest": 7}}, "structure": {"cell": {"a": 7.475, "b": 4.407, "c": 7.642, "beta": 109.84}, "sites": [["Li", "1a", 0, 0, 0], ["Li", "1f", 0, 0.5, 0.5], ["Ce", "1e", 0.5, 0.5, 0], ["Y", "1g", 0.5, 0, 0.5], ["Te", "2m", 0.2391, 0, 0.7381], ["Te", "2n", 0.2435, 0.5, 0.2559]], "relaxed_in": "r²SCAN+rVV10", "starting_structure": "a calculated one from the Alexandria database"}, "ground_state": {"method": "r²SCAN+rVV10", "program": "our DFT code", "energy_above_hull_meV_per_atom": 11, "magnetic_order": "antiferromagnetic", "kind_of_order_is_decided_in_this_method": false}, "notes_on_the_results": {"notes": ["Part of Ce 5d lies far down, among the s bands, which pull its lower mark down to −9.5 eV, and can pull its centre too, which comes out at −3.17 eV, so neither is given as a value.", "Part of Y 4d lies far down, among the s bands, which pull its lower mark down to −9.1 eV, and can pull its centre too, which comes out at −3.05 eV, so neither is given as a value.", "The remaining notes are on the crystal's structure and ground state.", "The magnetic order is undecided, since the lowest states are too close to rank with confidence.", "The gap depends on the order: in r²SCAN+rVV10 and on the same k-points, another state, with a net moment of 1.0 μB per formula unit, has a gap that is 0.07 eV narrower."]}, "run_times": {"this_property": ["Our DFT code, r²SCAN+rVV10 single point with density of states (16 atoms, 4×4×4 k-mesh, 448-point k-mesh for the density of states, spin-polarised): 3.0 min on 16 vCPUs (Intel Xeon)."]}}